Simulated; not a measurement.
{"material": "amorphous Ga₀.₉La₀.₁O₁.₅ on GaN", "family": "amorphous insulators on GaN and silicon carbide", "design": {"channel": "GaN", "host": "Ga", "guest": "La", "share": 0.1, "nitrogen": 0}, "what": "one periodic stack of amorphous Ga₀.₉La₀.₁O₁.₅ and GaN(0001), with two interfaces", "formula": "Ga165La5H18N120O84", "method": "Quenched from the melt with the learned potential PET-MAD, and partly relaxed in r²SCAN with the channel's inner planes held. The barriers use this stack's line-up, HSE06 edges for the channel, and dielectric-dependent PBE0 edges for the vibrating glass. The channel is two mirrored halves, whose backs are capped with hydrogen and face each other across a gap.", "check_against_measurements": {"summary": "Barriers for holes were compared with 18 photoemission values from three groups, mostly of simple oxides on GaN. A change of insulator within one group's values was 0.63 eV off, against 1.03 eV for predicting no change, but among the metal oxides alone it was hardly better than predicting no change. Barriers for electrons failed the same check (1.6 eV off, no better than no change), and oxynitrides, the interface's own dipole and the other properties are unchecked.", "properties": {"barrier for holes": {"bar": "missed, with an error in a change of 0.63 eV, where 0.5 was allowed and predicting no change gives 1.03", "least_change_taken_as_resolved": "0.65 eV"}}, "failed": {"barrier for electrons": "an error in a change of 1.63 eV, against a bar of 0.50 and 1.60 for predicting no change"}}, "known_limit": "Against 12 measured cases on GaN and SiC, ten of this method's conduction edges were within about 0.8 eV, as often high as low. MgO's was about 3 eV too low, and that of an oxide of Al and Ti 1.5 eV too high. So a change in the barrier for electrons between insulators was no better than predicting none.", "caveats": ["By our own rule, a cell is partly crystallised if its cations' strongest Bragg peak is over half a perfect crystal's. Glassy ones have 0.15 to 0.4 of it, and some lie between.", "The hybrid's gaps of these glasses can miss those of real films by about 2 eV either way. Silica's is 9.9 eV against a measured 8.9 (Afanas'ev and Stesmans, 2000), and MgO's barriers on GaN are 2.3 eV for holes and 0.1 for electrons, against a measured 1.2 and 2.8 (Supardan and colleagues, 2019)."], "against_photoemission": "This very pair wasn't compared. In the check's Ga₂O₃ on GaN, the insulator's conduction edge over the channel's valence edge is 0.38 eV below one group's measured value, and the barrier for holes is within 0.1 eV of one group's measured value. This design may miss by another amount.", "quench_ps": 13.8, "partly_crystallised": false, "strongest_bragg_peak_of_the_cations": 0.298, "barriers_ev": {"electrons": 0.587, "holes": 1.18}, "r2scan_gap_at_one_k_point_ev": 2.054, "largest_force_left_ev_angstrom": 0.105, "structure_from_learned_potential": {"lattice_angstrom": [[9.567, 5.524, 0.0], [-9.567, 5.524, 0.0], [0.0, 0.0, 47.148]], "sites_fractional": [["Ga", 0.0003, 0.4988, 0.5928], ["Ga", 0.1726, 0.8341, 0.593], ["Ga", 0.0004, 0.9997, 0.5942], ["Ga", 0.1648, 0.329, 0.5964], ["Ga", 0.3329, 0.6619, 0.5949], ["Ga", 0.333, 0.1626, 0.5934], ["Ga", 0.4964, 0.4933, 0.5968], ["Ga", 0.667, 0.8298, 0.594], ["Ga", 0.5034, 0.0001, 0.5933], ["Ga", 0.6679, 0.3358, 0.596], ["Ga", 0.8396, 0.6652, 0.5962], ["Ga", 0.8364, 0.1671, 0.5939], ["N", 0.1685, 0.6648, 0.5804], ["N", 0.3378, 0.0006, 0.58], ["N", 0.1674, 0.1656, 0.5814], ["N", 0.3328, 0.4948, 0.582], ["N", 0.4991, 0.8297, 0.5813], ["N", 0.4999, 0.3314, 0.5817], ["N", 0.6673, 0.6606, 0.5835], ["N", 0.833, 0.9979, 0.5808], ["N", 0.6701, 0.1703, 0.5815], ["N", 0.8332, 0.4989, 0.581], ["N", 0.0027, 0.8329, 0.5815], ["N", 0.0025, 0.3323, 0.5812], ["Ga", 0.1673, 0.6664, 0.5395], ["Ga", 0.3339, 0.0003, 0.5392], ["Ga", 0.1667, 0.167, 0.54], ["Ga", 0.3332, 0.4989, 0.5405], ["Ga", 0.4994, 0.8325, 0.5399], ["Ga", 0.5004, 0.3336, 0.5403], ["Ga", 0.6666, 0.6651, 0.5408], ["Ga", 0.8333, 0.9998, 0.5397], ["Ga", 0.6674, 0.168, 0.54], ["Ga", 0.8328, 0.4999, 0.5399], ["Ga", 0.0, 0.833, 0.5401], ["Ga", 0.0008, 0.3331, 0.5398], ["N", 0.0, 0.5, 0.5264], ["N", 0.1667, 0.8333, 0.5264], ["N", 0.0, 0.0, 0.5264], ["N", 0.1667, 0.3333, 0.5264], ["N", 0.3333, 0.6667, 0.5264], ["N", 0.3333, 0.1667, 0.5264], ["N", 0.5, 0.5, 0.5264], ["N", 0.6667, 0.8333, 0.5264], ["N", 0.5, 0.0, 0.5264], ["N", 0.6667, 0.3333, 0.5264], ["N", 0.8333, 0.6667, 0.5264], ["N", 0.8333, 0.1667, 0.5264], ["Ga", 0.0, 0.5, 0.4849], ["Ga", 0.1667, 0.8333, 0.4849], ["Ga", 0.0, 0.0, 0.4849], ["Ga", 0.1667, 0.3333, 0.4849], ["Ga", 0.3333, 0.6667, 0.4849], ["Ga", 0.3333, 0.1667, 0.4849], ["Ga", 0.5, 0.5, 0.4849], ["Ga", 0.6667, 0.8333, 0.4849], ["Ga", 0.5, 0.0, 0.4849], ["Ga", 0.6667, 0.3333, 0.4849], ["Ga", 0.8333, 0.6667, 0.4849], ["Ga", 0.8333, 0.1667, 0.4849], ["N", 0.1667, 0.6667, 0.4713], ["N", 0.3333, 1.0, 0.4713], ["N", 0.1667, 0.1667, 0.4713], ["N", 0.3333, 0.5, 0.4713], ["N", 0.5, 0.8333, 0.4713], ["N", 0.5, 0.3333, 0.4713], ["N", 0.6667, 0.6667, 0.4713], ["N", 0.8333, 1.0, 0.4713], ["N", 0.6667, 0.1667, 0.4713], ["N", 0.8333, 0.5, 0.4713], ["N", 0.0, 0.8333, 0.4713], ["N", 1.0, 0.3333, 0.4713], ["Ga", 0.1667, 0.6667, 0.4298], ["Ga", 0.3333, 1.0, 0.4298], ["Ga", 0.1667, 0.1667, 0.4298], ["Ga", 0.3333, 0.5, 0.4298], ["Ga", 0.5, 0.8333, 0.4298], ["Ga", 0.5, 0.3333, 0.4298], ["Ga", 0.6667, 0.6667, 0.4298], ["Ga", 0.8333, 1.0, 0.4298], ["Ga", 0.6667, 0.1667, 0.4298], ["Ga", 0.8333, 0.5, 0.4298], ["Ga", 0.0, 0.8333, 0.4298], ["Ga", 1.0, 0.3333, 0.4298], ["N", 0.0, 0.5, 0.4163], ["N", 0.1667, 0.8333, 0.4163], ["N", 0.0, 0.0, 0.4163], ["N", 0.1667, 0.3333, 0.4163], ["N", 0.3333, 0.6667, 0.4163], ["N", 0.3333, 0.1667, 0.4163], ["N", 0.5, 0.5, 0.4163], ["N", 0.6667, 0.8333, 0.4163], ["N", 0.5, 0.0, 0.4163], ["N", 0.6667, 0.3333, 0.4163], ["N", 0.8333, 0.6667, 0.4163], ["N", 0.8333, 0.1667, 0.4163], ["Ga", 0.0, 0.5, 0.3748], ["Ga", 0.1667, 0.8333, 0.3748], ["Ga", 0.0, 0.0, 0.3748], ["Ga", 0.1667, 0.3333, 0.3748], ["Ga", 0.3333, 0.6667, 0.3748], ["Ga", 0.3333, 0.1667, 0.3748], ["Ga", 0.5, 0.5, 0.3748], ["Ga", 0.6667, 0.8333, 0.3748], ["Ga", 0.5, 0.0, 0.3748], ["Ga", 0.6667, 0.3333, 0.3748], ["Ga", 0.8333, 0.6667, 0.3748], ["Ga", 0.8333, 0.1667, 0.3748], ["N", 0.1667, 0.6667, 0.3612], ["N", 0.3333, 1.0, 0.3612], ["N", 0.1667, 0.1667, 0.3612], ["N", 0.3333, 0.5, 0.3612], ["N", 0.5, 0.8333, 0.3612], ["N", 0.5, 0.3333, 0.3612], ["N", 0.6667, 0.6667, 0.3612], ["N", 0.8333, 1.0, 0.3612], ["N", 0.6667, 0.1667, 0.3612], ["N", 0.8333, 0.5, 0.3612], ["N", 0.0, 0.8333, 0.3612], ["N", 1.0, 0.3333, 0.3612], ["H", 0.3333, 1.0, 0.3395], ["H", 0.1667, 0.1667, 0.3395], ["H", 0.3333, 0.5, 0.3395], ["H", 0.5, 0.8333, 0.3395], ["H", 0.6667, 0.6667, 0.3395], ["H", 0.6667, 0.1667, 0.3395], ["H", 0.8333, 0.5, 0.3395], ["H", 0.0, 0.8333, 0.3395], ["H", 1.0, 0.3333, 0.3395], ["Ga", 0.0019, 0.4991, 0.0002], ["Ga", 0.1711, 0.8353, 0.0003], ["Ga", 0.0004, 0.0021, 0.0006], ["Ga", 0.1687, 0.3367, 0.0018], ["Ga", 0.3389, 0.6713, 0.9985], ["Ga", 0.3327, 0.1709, 0.0007], ["Ga", 0.503, 0.5038, 0.997], ["Ga", 0.6738, 0.8379, 0.9994], ["Ga", 0.5016, 0.003, 0.0006], ["Ga", 0.6668, 0.334, 0.9994], ["Ga", 0.8342, 0.6662, 0.0004], ["Ga", 0.8356, 0.1712, 0.0009], ["N", 0.1697, 0.6664, 0.0129], ["N", 0.3355, 0.004, 0.0138], ["N", 0.1653, 0.1678, 0.0147], ["N", 0.3375, 0.5049, 0.0128], ["N", 0.5048, 0.837, 0.0132], ["N", 0.5031, 0.3383, 0.0128], ["N", 0.6691, 0.6691, 0.0133], ["N", 0.8351, 0.0042, 0.0138], ["N", 0.6673, 0.169, 0.0135], ["N", 0.8345, 0.4987, 0.0136], ["N", 0.0028, 0.8349, 0.0131], ["N", 0.0008, 0.3351, 0.0147], ["Ga", 0.1674, 0.6663, 0.0547], ["Ga", 0.3337, 0.0007, 0.0551], ["Ga", 0.1664, 0.1665, 0.0555], ["Ga", 0.3349, 0.5014, 0.0545], ["Ga", 0.5008, 0.8336, 0.0547], ["Ga", 0.5009, 0.3349, 0.0544], ["Ga", 0.6665, 0.6666, 0.0545], ["Ga", 0.8333, 0.0002, 0.0551], ["Ga", 0.6667, 0.1672, 0.055], ["Ga", 0.8334, 0.4995, 0.0549], ["Ga", 0.0004, 0.8335, 0.0548], ["Ga", 0.0001, 0.3336, 0.0556], ["N", 0.0, 0.5, 0.0687], ["N", 0.1667, 0.8333, 0.0687], ["N", 0.0, 0.0, 0.0687], ["N", 0.1667, 0.3333, 0.0687], ["N", 0.3333, 0.6667, 0.0687], ["N", 0.3333, 0.1667, 0.0687], ["N", 0.5, 0.5, 0.0687], ["N", 0.6667, 0.8333, 0.0687], ["N", 0.5, 0.0, 0.0687], ["N", 0.6667, 0.3333, 0.0687], ["N", 0.8333, 0.6667, 0.0687], ["N", 0.8333, 0.1667, 0.0687], ["Ga", 0.0, 0.5, 0.1102], ["Ga", 0.1667, 0.8333, 0.1102], ["Ga", 0.0, 0.0, 0.1102], ["Ga", 0.1667, 0.3333, 0.1102], ["Ga", 0.3333, 0.6667, 0.1102], ["Ga", 0.3333, 0.1667, 0.1102], ["Ga", 0.5, 0.5, 0.1102], ["Ga", 0.6667, 0.8333, 0.1102], ["Ga", 0.5, 0.0, 0.1102], ["Ga", 0.6667, 0.3333, 0.1102], ["Ga", 0.8333, 0.6667, 0.1102], ["Ga", 0.8333, 0.1667, 0.1102], ["N", 0.1667, 0.6667, 0.1237], ["N", 0.3333, 1.0, 0.1237], ["N", 0.1667, 0.1667, 0.1237], ["N", 0.3333, 0.5, 0.1237], ["N", 0.5, 0.8333, 0.1237], ["N", 0.5, 0.3333, 0.1237], ["N", 0.6667, 0.6667, 0.1237], ["N", 0.8333, 1.0, 0.1237], ["N", 0.6667, 0.1667, 0.1237], ["N", 0.8333, 0.5, 0.1237], ["N", 0.0, 0.8333, 0.1237], ["N", 1.0, 0.3333, 0.1237], ["Ga", 0.1667, 0.6667, 0.1653], ["Ga", 0.3333, 1.0, 0.1653], ["Ga", 0.1667, 0.1667, 0.1653], ["Ga", 0.3333, 0.5, 0.1653], ["Ga", 0.5, 0.8333, 0.1653], ["Ga", 0.5, 0.3333, 0.1653], ["Ga", 0.6667, 0.6667, 0.1653], ["Ga", 0.8333, 1.0, 0.1653], ["Ga", 0.6667, 0.1667, 0.1653], ["Ga", 0.8333, 0.5, 0.1653], ["Ga", 0.0, 0.8333, 0.1653], ["Ga", 1.0, 0.3333, 0.1653], ["N", 0.0, 0.5, 0.1788], ["N", 0.1667, 0.8333, 0.1788], ["N", 0.0, 0.0, 0.1788], ["N", 0.1667, 0.3333, 0.1788], ["N", 0.3333, 0.6667, 0.1788], ["N", 0.3333, 0.1667, 0.1788], ["N", 0.5, 0.5, 0.1788], ["N", 0.6667, 0.8333, 0.1788], ["N", 0.5, 0.0, 0.1788], ["N", 0.6667, 0.3333, 0.1788], ["N", 0.8333, 0.6667, 0.1788], ["N", 0.8333, 0.1667, 0.1788], ["Ga", 0.0, 0.5, 0.2203], ["Ga", 0.1667, 0.8333, 0.2203], ["Ga", 0.0, 0.0, 0.2203], ["Ga", 0.1667, 0.3333, 0.2203], ["Ga", 0.3333, 0.6667, 0.2203], ["Ga", 0.3333, 0.1667, 0.2203], ["Ga", 0.5, 0.5, 0.2203], ["Ga", 0.6667, 0.8333, 0.2203], ["Ga", 0.5, 0.0, 0.2203], ["Ga", 0.6667, 0.3333, 0.2203], ["Ga", 0.8333, 0.6667, 0.2203], ["Ga", 0.8333, 0.1667, 0.2203], ["N", 0.1667, 0.6667, 0.2339], ["N", 0.3333, 1.0, 0.2339], ["N", 0.1667, 0.1667, 0.2339], ["N", 0.3333, 0.5, 0.2339], ["N", 0.5, 0.8333, 0.2339], ["N", 0.5, 0.3333, 0.2339], ["N", 0.6667, 0.6667, 0.2339], ["N", 0.8333, 1.0, 0.2339], ["N", 0.6667, 0.1667, 0.2339], ["N", 0.8333, 0.5, 0.2339], ["N", 0.0, 0.8333, 0.2339], ["N", 1.0, 0.3333, 0.2339], ["H", 0.3333, 1.0, 0.2556], ["H", 0.1667, 0.1667, 0.2556], ["H", 0.3333, 0.5, 0.2556], ["H", 0.5, 0.8333, 0.2556], ["H", 0.6667, 0.6667, 0.2556], ["H", 0.6667, 0.1667, 0.2556], ["H", 0.8333, 0.5, 0.2556], ["H", 0.0, 0.8333, 0.2556], ["H", 1.0, 0.3333, 0.2556], ["O", 0.726, 0.3116, 0.8025], ["Ga", 0.6485, 0.4229, 0.8607], ["Ga", 0.1676, 0.6632, 0.647], ["O", 0.7947, 0.5106, 0.6933], ["O", 0.5661, 0.4624, 0.8899], ["O", 0.9971, 0.4423, 0.7306], ["O", 0.332, 0.8359, 0.7788], ["O", 0.8688, 0.2206, 0.774], ["O", 0.9888, 0.7947, 0.7229], ["O", 0.0128, 0.1813, 0.9214], ["O", 0.2317, 0.7267, 0.7243], ["O", 0.5068, 0.6947, 0.906], ["O", 0.6043, 0.1843, 0.9084], ["O", 0.3756, 0.7096, 0.959], ["O", 0.1455, 0.9381, 0.7763], ["O", 0.7861, 0.1561, 0.7201], ["Ga", 0.8198, 0.2001, 0.8134], ["O", 0.0288, 0.4004, 0.9025], ["O", 0.892, 0.9043, 0.907], ["Ga", 0.6785, 0.016, 0.6482], ["Ga", 0.9629, 0.502, 0.882], ["O", 0.7956, 0.772, 0.68], ["O", 0.2918, 0.2895, 0.679], ["Ga", 0.1665, 0.8402, 0.7024], ["O", 0.1956, 0.0809, 0.9155], ["Ga", 0.2271, 0.0394, 0.8103], ["Ga", 0.3657, 0.0067, 0.6519], ["O", 0.0749, 0.6651, 0.6793], ["O", 0.1479, 0.3283, 0.9633], ["O", 0.1175, 0.9563, 0.6751], ["O", 0.627, 0.971, 0.7727], ["Ga", 0.4413, 0.1523, 0.7143], ["O", 0.3437, 0.9037, 0.6831], ["Ga", 0.7759, 0.9442, 0.7828], ["O", 0.2955, 0.3596, 0.9111], ["O", 0.2969, 0.638, 0.8094], ["Ga", 0.0443, 0.1712, 0.8281], ["Ga", 0.9528, 0.8389, 0.6557], ["O", 0.3823, 0.8158, 0.8548], ["O", 0.4568, 0.4576, 0.6365], ["Ga", 0.4631, 0.5456, 0.745], ["O", 0.1425, 0.303, 0.6359], ["O", 0.1939, 0.8339, 0.9616], ["O", 0.2763, 0.4375, 0.7359], ["Ga", 0.0581, 0.0172, 0.8877], ["O", 0.4995, 0.4678, 0.7769], ["Ga", 0.0516, 0.9568, 0.7455], ["O", 0.9865, 0.1492, 0.6819], ["Ga", 0.2685, 0.285, 0.7191], ["O", 0.6668, 0.3806, 0.6346], ["La", 0.4744, 0.8496, 0.7166], ["O", 0.5021, 0.0137, 0.9606], ["Ga", 0.1282, 0.563, 0.7059], ["O", 0.6925, 0.842, 0.96], ["O", 0.6656, 0.8455, 0.6327], ["O", 0.1246, 0.6324, 0.8633], ["O", 0.5235, 0.0183, 0.6326], ["Ga", 0.8083, 0.6682, 0.7106], ["O", 0.6947, 0.3205, 0.74], ["Ga", 0.6274, 0.4335, 0.7536], ["O", 0.3044, 0.6252, 0.6337], ["O", 0.2918, 0.4803, 0.8652], ["Ga", 0.5302, 0.6903, 0.9442], ["O", 0.6386, 0.5808, 0.7294], ["Ga", 0.8323, 0.5041, 0.8115], ["Ga", 0.6664, 0.1364, 0.9404], ["O", 0.8328, 0.1826, 0.9609], ["O", 0.6747, 0.3283, 0.9588], ["O", 0.9956, 0.0055, 0.9611], ["Ga", 0.35, 0.853, 0.9433], ["La", 0.5708, 0.9887, 0.8797], ["O", 0.411, 0.1135, 0.795], ["Ga", 0.3213, 0.4849, 0.6596], ["O", 0.8489, 0.6489, 0.9621], ["O", 0.8274, 0.4424, 0.8543], ["O", 0.1566, 0.4633, 0.6775], ["O", 0.4363, 0.2985, 0.7313], ["Ga", 0.8442, 0.4924, 0.6555], ["O", 0.8366, 0.1642, 0.6332], ["Ga", 0.3363, 0.9904, 0.7631], ["La", 0.0927, 0.428, 0.7756], ["Ga", 0.1294, 0.1325, 0.6614], ["O", 0.867, 0.0403, 0.8149], ["O", 0.7715, 0.5679, 0.7784], ["O", 0.8961, 0.5638, 0.911], ["Ga", 0.9196, 0.1041, 0.7201], ["O", 0.2049, 0.8823, 0.8294], ["La", 0.4503, 0.2588, 0.9214], ["Ga", 0.8332, 0.4895, 0.9463], ["O", 0.2574, 0.0072, 0.7271], ["Ga", 0.6441, 0.6041, 0.7988], ["O", 0.5113, 0.5275, 0.9586], ["O", 0.7005, 0.5513, 0.8306], ["Ga", 0.1555, 0.1756, 0.9448], ["O", 0.0724, 0.1637, 0.8665], ["O", 0.0993, 0.1402, 0.7322], ["O", 0.0006, 0.5087, 0.6319], ["Ga", 0.8425, 0.9907, 0.935], ["O", 0.6352, 0.7666, 0.7986], ["O", 0.8683, 0.9494, 0.7487], ["Ga", 0.6286, 0.7583, 0.6685], ["O", 0.1881, 0.1762, 0.8104], ["O", 0.7072, 0.0173, 0.918], ["O", 0.461, 0.7027, 0.7526], ["Ga", 0.4706, 0.7837, 0.7872], ["Ga", 0.4825, 0.3137, 0.6525], ["O", 0.3346, 0.8859, 0.9058], ["O", 0.0014, 0.9974, 0.6333], ["Ga", 0.283, 0.6247, 0.8497], ["Ga", 0.2235, 0.8305, 0.8698], ["O", 0.8794, 0.6727, 0.6353], ["Ga", 0.8268, 0.361, 0.7114], ["O", 0.6502, 0.9297, 0.6821], ["O", 0.5128, 0.2414, 0.8526], ["O", 0.4614, 0.6287, 0.6828], ["Ga", 0.5589, 0.1829, 0.8209], ["O", 0.3395, 0.1489, 0.633], ["O", 0.0208, 0.5804, 0.7991], ["O", 0.2193, 0.8391, 0.6308], ["O", 0.9849, 0.4734, 0.9604], ["O", 0.6523, 0.0888, 0.8328], ["Ga", 0.0035, 0.3286, 0.9423], ["Ga", 0.1376, 0.3223, 0.8904], ["Ga", 0.4345, 0.5191, 0.8925], ["La", 0.0191, 0.8103, 0.9293], ["O", 0.5033, 0.0628, 0.7393], ["O", 0.4907, 0.1864, 0.6772], ["O", 0.3174, 0.1953, 0.9631], ["O", 0.0828, 0.8663, 0.879], ["Ga", 0.9901, 0.297, 0.6597], ["Ga", 0.6974, 0.1543, 0.7547], ["O", 0.0115, 0.3187, 0.8226], ["Ga", 0.1885, 0.7414, 0.8054], ["O", 0.8607, 0.3426, 0.6737]]}, "structure_after_r2scan": {"lattice_angstrom": [[9.567, 5.524, 0.0], [-9.567, 5.524, 0.0], [0.0, 0.0, 47.148]], "sites_fractional": [["Ga", 0.9976, 0.4977, 0.5931], ["Ga", 0.1702, 0.8333, 0.5935], ["Ga", 0.998, 0.9991, 0.5947], ["Ga", 0.1621, 0.3285, 0.5967], ["Ga", 0.3303, 0.6611, 0.5954], ["Ga", 0.3309, 0.1615, 0.5935], ["Ga", 0.4933, 0.4919, 0.5971], ["Ga", 0.6646, 0.829, 0.5944], ["Ga", 0.501, 0.9993, 0.5937], ["Ga", 0.6655, 0.3352, 0.5959], ["Ga", 0.837, 0.6643, 0.5963], ["Ga", 0.8335, 0.1659, 0.5943], ["N", 0.1661, 0.664, 0.5806], ["N", 0.3355, 0.9992, 0.5801], ["N", 0.1652, 0.1651, 0.5817], ["N", 0.3304, 0.4944, 0.5822], ["N", 0.4969, 0.829, 0.5815], ["N", 0.4977, 0.3307, 0.5817], ["N", 0.6648, 0.6598, 0.5836], ["N", 0.8308, 0.9971, 0.581], ["N", 0.6675, 0.1694, 0.5816], ["N", 0.8311, 0.4984, 0.5811], ["N", 0.0007, 0.8326, 0.5818], ["N", 0.9998, 0.3312, 0.5813], ["Ga", 0.1671, 0.6665, 0.5397], ["Ga", 0.3338, 0.0001, 0.5393], ["Ga", 0.1665, 0.167, 0.5402], ["Ga", 0.3329, 0.4989, 0.5406], ["Ga", 0.4992, 0.8325, 0.5401], ["Ga", 0.5002, 0.3336, 0.5403], ["Ga", 0.6663, 0.665, 0.541], ["Ga", 0.8331, 0.9998, 0.5399], ["Ga", 0.6671, 0.1679, 0.5402], ["Ga", 0.8327, 0.4998, 0.54], ["Ga", 0.9999, 0.8331, 0.5402], ["Ga", 0.0005, 0.333, 0.54], ["N", 0.0, 0.5, 0.5264], ["N", 0.1667, 0.8333, 0.5264], ["N", 0.0, 0.0, 0.5264], ["N", 0.1667, 0.3333, 0.5264], ["N", 0.3333, 0.6667, 0.5264], ["N", 0.3333, 0.1667, 0.5264], ["N", 0.5, 0.5, 0.5264], ["N", 0.6667, 0.8333, 0.5264], ["N", 0.5, 0.0, 0.5264], ["N", 0.6667, 0.3333, 0.5264], ["N", 0.8333, 0.6667, 0.5264], ["N", 0.8333, 0.1667, 0.5264], ["Ga", 0.0, 0.5, 0.4849], ["Ga", 0.1667, 0.8333, 0.4849], ["Ga", 0.0, 0.0, 0.4849], ["Ga", 0.1667, 0.3333, 0.4849], ["Ga", 0.3333, 0.6667, 0.4849], ["Ga", 0.3333, 0.1667, 0.4849], ["Ga", 0.5, 0.5, 0.4849], ["Ga", 0.6667, 0.8333, 0.4849], ["Ga", 0.5, 0.0, 0.4849], ["Ga", 0.6667, 0.3333, 0.4849], ["Ga", 0.8333, 0.6667, 0.4849], ["Ga", 0.8333, 0.1667, 0.4849], ["N", 0.1667, 0.6667, 0.4713], ["N", 0.3333, 1.0, 0.4713], ["N", 0.1667, 0.1667, 0.4713], ["N", 0.3333, 0.5, 0.4713], ["N", 0.5, 0.8333, 0.4713], ["N", 0.5, 0.3333, 0.4713], ["N", 0.6667, 0.6667, 0.4713], ["N", 0.8333, 1.0, 0.4713], ["N", 0.6667, 0.1667, 0.4713], ["N", 0.8333, 0.5, 0.4713], ["N", 0.0, 0.8333, 0.4713], ["N", 1.0, 0.3333, 0.4713], ["Ga", 0.1667, 0.6667, 0.4298], ["Ga", 0.3333, 1.0, 0.4298], ["Ga", 0.1667, 0.1667, 0.4298], ["Ga", 0.3333, 0.5, 0.4298], ["Ga", 0.5, 0.8333, 0.4298], ["Ga", 0.5, 0.3333, 0.4298], ["Ga", 0.6667, 0.6667, 0.4298], ["Ga", 0.8333, 1.0, 0.4298], ["Ga", 0.6667, 0.1667, 0.4298], ["Ga", 0.8333, 0.5, 0.4298], ["Ga", 0.0, 0.8333, 0.4298], ["Ga", 1.0, 0.3333, 0.4298], ["N", 0.0, 0.5, 0.4163], ["N", 0.1667, 0.8333, 0.4163], ["N", 0.0, 0.0, 0.4163], ["N", 0.1667, 0.3333, 0.4163], ["N", 0.3333, 0.6667, 0.4163], ["N", 0.3333, 0.1667, 0.4163], ["N", 0.5, 0.5, 0.4163], ["N", 0.6667, 0.8333, 0.4163], ["N", 0.5, 0.0, 0.4163], ["N", 0.6667, 0.3333, 0.4163], ["N", 0.8333, 0.6667, 0.4163], ["N", 0.8333, 0.1667, 0.4163], ["Ga", 0.0, 0.5, 0.3748], ["Ga", 0.1667, 0.8333, 0.3748], ["Ga", 0.0, 0.0, 0.3748], ["Ga", 0.1667, 0.3333, 0.3748], ["Ga", 0.3333, 0.6667, 0.3748], ["Ga", 0.3333, 0.1667, 0.3748], ["Ga", 0.5, 0.5, 0.3748], ["Ga", 0.6667, 0.8333, 0.3748], ["Ga", 0.5, 0.0, 0.3748], ["Ga", 0.6667, 0.3333, 0.3748], ["Ga", 0.8333, 0.6667, 0.3748], ["Ga", 0.8333, 0.1667, 0.3748], ["N", 0.1667, 0.6667, 0.3612], ["N", 0.3333, 1.0, 0.3612], ["N", 0.1667, 0.1667, 0.3612], ["N", 0.3333, 0.5, 0.3612], ["N", 0.5, 0.8333, 0.3612], ["N", 0.5, 0.3333, 0.3612], ["N", 0.6667, 0.6667, 0.3612], ["N", 0.8333, 1.0, 0.3612], ["N", 0.6667, 0.1667, 0.3612], ["N", 0.8333, 0.5, 0.3612], ["N", 0.0, 0.8333, 0.3612], ["N", 1.0, 0.3333, 0.3612], ["H", 0.3333, 1.0, 0.3395], ["H", 0.1667, 0.1667, 0.3395], ["H", 0.3333, 0.5, 0.3395], ["H", 0.5, 0.8333, 0.3395], ["H", 0.6667, 0.6667, 0.3395], ["H", 0.6667, 0.1667, 0.3395], ["H", 0.8333, 0.5, 0.3395], ["H", 0.0, 0.8333, 0.3395], ["H", 1.0, 0.3333, 0.3395], ["Ga", 0.0004, 0.4989, 0.0003], ["Ga", 0.1698, 0.8356, 0.0004], ["Ga", 0.0, 0.0027, 0.0005], ["Ga", 0.1674, 0.3367, 0.0019], ["Ga", 0.3377, 0.6715, 0.9988], ["Ga", 0.332, 0.1715, 0.0001], ["Ga", 0.5019, 0.5046, 0.9972], ["Ga", 0.6729, 0.8377, 0.9997], ["Ga", 0.5005, 0.0028, 0.0007], ["Ga", 0.6653, 0.3333, 0.9993], ["Ga", 0.8331, 0.6661, 0.0006], ["Ga", 0.8343, 0.1709, 0.0011], ["N", 0.1685, 0.6665, 0.0129], ["N", 0.3348, 0.0046, 0.0136], ["N", 0.1654, 0.1683, 0.0146], ["N", 0.3361, 0.505, 0.013], ["N", 0.5041, 0.8372, 0.0134], ["N", 0.5022, 0.3384, 0.0126], ["N", 0.6686, 0.6693, 0.0135], ["N", 0.8348, 0.0045, 0.0139], ["N", 0.6662, 0.1688, 0.0136], ["N", 0.8331, 0.4981, 0.0137], ["N", 0.0018, 0.8352, 0.0132], ["N", 0.9995, 0.335, 0.0148], ["Ga", 0.1672, 0.6663, 0.0547], ["Ga", 0.3336, 0.001, 0.0549], ["Ga", 0.1665, 0.1666, 0.0553], ["Ga", 0.3346, 0.5013, 0.0545], ["Ga", 0.5007, 0.8337, 0.0547], ["Ga", 0.5006, 0.3348, 0.0543], ["Ga", 0.6664, 0.6666, 0.0546], ["Ga", 0.8333, 0.0003, 0.0551], ["Ga", 0.6665, 0.1672, 0.055], ["Ga", 0.8331, 0.4994, 0.0549], ["Ga", 0.0002, 0.8335, 0.0548], ["Ga", 1.0, 0.3336, 0.0556], ["N", 0.0, 0.5, 0.0687], ["N", 0.1667, 0.8333, 0.0687], ["N", 0.0, 0.0, 0.0687], ["N", 0.1667, 0.3333, 0.0687], ["N", 0.3333, 0.6667, 0.0687], ["N", 0.3333, 0.1667, 0.0687], ["N", 0.5, 0.5, 0.0687], ["N", 0.6667, 0.8333, 0.0687], ["N", 0.5, 0.0, 0.0687], ["N", 0.6667, 0.3333, 0.0687], ["N", 0.8333, 0.6667, 0.0687], ["N", 0.8333, 0.1667, 0.0687], ["Ga", 0.0, 0.5, 0.1102], ["Ga", 0.1667, 0.8333, 0.1102], ["Ga", 0.0, 0.0, 0.1102], ["Ga", 0.1667, 0.3333, 0.1102], ["Ga", 0.3333, 0.6667, 0.1102], ["Ga", 0.3333, 0.1667, 0.1102], ["Ga", 0.5, 0.5, 0.1102], ["Ga", 0.6667, 0.8333, 0.1102], ["Ga", 0.5, 0.0, 0.1102], ["Ga", 0.6667, 0.3333, 0.1102], ["Ga", 0.8333, 0.6667, 0.1102], ["Ga", 0.8333, 0.1667, 0.1102], ["N", 0.1667, 0.6667, 0.1237], ["N", 0.3333, 1.0, 0.1237], ["N", 0.1667, 0.1667, 0.1237], ["N", 0.3333, 0.5, 0.1237], ["N", 0.5, 0.8333, 0.1237], ["N", 0.5, 0.3333, 0.1237], ["N", 0.6667, 0.6667, 0.1237], ["N", 0.8333, 1.0, 0.1237], ["N", 0.6667, 0.1667, 0.1237], ["N", 0.8333, 0.5, 0.1237], ["N", 0.0, 0.8333, 0.1237], ["N", 1.0, 0.3333, 0.1237], ["Ga", 0.1667, 0.6667, 0.1653], ["Ga", 0.3333, 1.0, 0.1653], ["Ga", 0.1667, 0.1667, 0.1653], ["Ga", 0.3333, 0.5, 0.1653], ["Ga", 0.5, 0.8333, 0.1653], ["Ga", 0.5, 0.3333, 0.1653], ["Ga", 0.6667, 0.6667, 0.1653], ["Ga", 0.8333, 1.0, 0.1653], ["Ga", 0.6667, 0.1667, 0.1653], ["Ga", 0.8333, 0.5, 0.1653], ["Ga", 0.0, 0.8333, 0.1653], ["Ga", 1.0, 0.3333, 0.1653], ["N", 0.0, 0.5, 0.1788], ["N", 0.1667, 0.8333, 0.1788], ["N", 0.0, 0.0, 0.1788], ["N", 0.1667, 0.3333, 0.1788], ["N", 0.3333, 0.6667, 0.1788], ["N", 0.3333, 0.1667, 0.1788], ["N", 0.5, 0.5, 0.1788], ["N", 0.6667, 0.8333, 0.1788], ["N", 0.5, 0.0, 0.1788], ["N", 0.6667, 0.3333, 0.1788], ["N", 0.8333, 0.6667, 0.1788], ["N", 0.8333, 0.1667, 0.1788], ["Ga", 0.0, 0.5, 0.2203], ["Ga", 0.1667, 0.8333, 0.2203], ["Ga", 0.0, 0.0, 0.2203], ["Ga", 0.1667, 0.3333, 0.2203], ["Ga", 0.3333, 0.6667, 0.2203], ["Ga", 0.3333, 0.1667, 0.2203], ["Ga", 0.5, 0.5, 0.2203], ["Ga", 0.6667, 0.8333, 0.2203], ["Ga", 0.5, 0.0, 0.2203], ["Ga", 0.6667, 0.3333, 0.2203], ["Ga", 0.8333, 0.6667, 0.2203], ["Ga", 0.8333, 0.1667, 0.2203], ["N", 0.1667, 0.6667, 0.2339], ["N", 0.3333, 1.0, 0.2339], ["N", 0.1667, 0.1667, 0.2339], ["N", 0.3333, 0.5, 0.2339], ["N", 0.5, 0.8333, 0.2339], ["N", 0.5, 0.3333, 0.2339], ["N", 0.6667, 0.6667, 0.2339], ["N", 0.8333, 1.0, 0.2339], ["N", 0.6667, 0.1667, 0.2339], ["N", 0.8333, 0.5, 0.2339], ["N", 0.0, 0.8333, 0.2339], ["N", 1.0, 0.3333, 0.2339], ["H", 0.3333, 1.0, 0.2556], ["H", 0.1667, 0.1667, 0.2556], ["H", 0.3333, 0.5, 0.2556], ["H", 0.5, 0.8333, 0.2556], ["H", 0.6667, 0.6667, 0.2556], ["H", 0.6667, 0.1667, 0.2556], ["H", 0.8333, 0.5, 0.2556], ["H", 0.0, 0.8333, 0.2556], ["H", 1.0, 0.3333, 0.2556], ["O", 0.712, 0.3121, 0.8034], ["Ga", 0.6379, 0.428, 0.8613], ["Ga", 0.1612, 0.6617, 0.6474], ["O", 0.7866, 0.51, 0.6933], ["O", 0.5572, 0.4632, 0.8914], ["O", 0.9866, 0.4421, 0.7305], ["O", 0.3198, 0.8346, 0.7788], ["O", 0.8546, 0.2215, 0.7747], ["O", 0.9781, 0.792, 0.7238], ["O", 0.0058, 0.1793, 0.9217], ["O", 0.2236, 0.7268, 0.7245], ["O", 0.4973, 0.6937, 0.9064], ["O", 0.5991, 0.1773, 0.9078], ["O", 0.3735, 0.7121, 0.9595], ["O", 0.1326, 0.9379, 0.7771], ["O", 0.7739, 0.1553, 0.7206], ["Ga", 0.8057, 0.2002, 0.8141], ["O", 0.0181, 0.3964, 0.9023], ["O", 0.887, 0.9017, 0.9073], ["Ga", 0.6748, 0.0135, 0.6488], ["Ga", 0.9532, 0.4989, 0.8819], ["O", 0.7864, 0.7695, 0.6801], ["O", 0.2772, 0.284, 0.6797], ["Ga", 0.1566, 0.8392, 0.703], ["O", 0.1888, 0.0781, 0.915], ["Ga", 0.2152, 0.0364, 0.8112], ["Ga", 0.3622, 0.0059, 0.6521], ["O", 0.0678, 0.6647, 0.6795], ["O", 0.1425, 0.3268, 0.9635], ["O", 0.1045, 0.9533, 0.6762], ["O", 0.6138, 0.9707, 0.7725], ["Ga", 0.4266, 0.1523, 0.7146], ["O", 0.336, 0.908, 0.6842], ["Ga", 0.761, 0.9424, 0.7829], ["O", 0.2828, 0.3541, 0.9118], ["O", 0.2841, 0.635, 0.8092], ["Ga", 0.0295, 0.1675, 0.8283], ["Ga", 0.9435, 0.8365, 0.6559], ["O", 0.3742, 0.8075, 0.8553], ["O", 0.4493, 0.4522, 0.6365], ["Ga", 0.4519, 0.5435, 0.7448], ["O", 0.1374, 0.3058, 0.6363], ["O", 0.1899, 0.8346, 0.9617], ["O", 0.2636, 0.437, 0.7365], ["Ga", 0.0508, 0.013, 0.8873], ["O", 0.4898, 0.4688, 0.7773], ["Ga", 0.0402, 0.9556, 0.7458], ["O", 0.9736, 0.1476, 0.6822], ["Ga", 0.2551, 0.2842, 0.7197], ["O", 0.663, 0.3787, 0.6346], ["La", 0.4684, 0.8569, 0.718], ["O", 0.4985, 0.0135, 0.9607], ["Ga", 0.1206, 0.5625, 0.7063], ["O", 0.6912, 0.8427, 0.9604], ["O", 0.6607, 0.8434, 0.6331], ["O", 0.1149, 0.6281, 0.8633], ["O", 0.519, 0.0151, 0.6331], ["Ga", 0.7988, 0.6665, 0.7107], ["O", 0.6876, 0.3243, 0.7408], ["Ga", 0.6192, 0.4355, 0.7545], ["O", 0.299, 0.6249, 0.6341], ["O", 0.2803, 0.4755, 0.8659], ["Ga", 0.5279, 0.6931, 0.9445], ["O", 0.6303, 0.5801, 0.7298], ["Ga", 0.8203, 0.5047, 0.8126], ["Ga", 0.6629, 0.1353, 0.9403], ["O", 0.8283, 0.1798, 0.9612], ["O", 0.6712, 0.3245, 0.9586], ["O", 0.9955, 0.0069, 0.9612], ["Ga", 0.3458, 0.8531, 0.9435], ["La", 0.5663, 0.9752, 0.8803], ["O", 0.399, 0.1114, 0.7962], ["Ga", 0.3108, 0.4785, 0.6597], ["O", 0.8462, 0.6472, 0.9624], ["O", 0.816, 0.4447, 0.8546], ["O", 0.1479, 0.4625, 0.6779], ["O", 0.4226, 0.2979, 0.732], ["Ga", 0.8378, 0.491, 0.6557], ["O", 0.8313, 0.1628, 0.6336], ["Ga", 0.3243, 0.9913, 0.7639], ["La", 0.0764, 0.4277, 0.776], ["Ga", 0.1158, 0.1281, 0.6629], ["O", 0.8523, 0.0388, 0.8148], ["O", 0.7613, 0.5692, 0.7795], ["O", 0.8897, 0.5618, 0.9112], ["Ga", 0.9059, 0.101, 0.7205], ["O", 0.1973, 0.8799, 0.83], ["La", 0.442, 0.2475, 0.9193], ["Ga", 0.8282, 0.4874, 0.9464], ["O", 0.2443, 0.0058, 0.7278], ["Ga", 0.633, 0.6057, 0.7993], ["O", 0.5071, 0.5308, 0.959], ["O", 0.6888, 0.5557, 0.8314], ["Ga", 0.1553, 0.179, 0.9441], ["O", 0.0563, 0.1576, 0.8666], ["O", 0.0858, 0.1383, 0.7325], ["O", 0.9951, 0.5069, 0.6322], ["Ga", 0.8413, 0.991, 0.9354], ["O", 0.6212, 0.7669, 0.7993], ["O", 0.8554, 0.9481, 0.749], ["Ga", 0.6179, 0.7533, 0.6687], ["O", 0.1763, 0.1727, 0.812], ["O", 0.7024, 0.0129, 0.9187], ["O", 0.4539, 0.7031, 0.7523], ["Ga", 0.4566, 0.781, 0.7871], ["Ga", 0.4802, 0.3122, 0.6523], ["O", 0.3277, 0.8833, 0.906], ["O", 0.9952, 0.9967, 0.6337], ["Ga", 0.2705, 0.6176, 0.8495], ["Ga", 0.2172, 0.8264, 0.87], ["O", 0.8732, 0.6707, 0.6355], ["Ga", 0.8156, 0.3601, 0.7116], ["O", 0.6405, 0.9245, 0.6826], ["O", 0.4987, 0.2479, 0.8532], ["O", 0.4522, 0.6202, 0.6827], ["Ga", 0.5463, 0.1846, 0.8224], ["O", 0.3403, 0.1477, 0.6329], ["O", 0.0085, 0.5799, 0.7998], ["O", 0.2135, 0.8384, 0.6315], ["O", 0.9799, 0.4709, 0.9606], ["O", 0.6411, 0.0918, 0.8345], ["Ga", 0.998, 0.3266, 0.9424], ["Ga", 0.1262, 0.3174, 0.8903], ["Ga", 0.4216, 0.5152, 0.8939], ["La", 0.0137, 0.8074, 0.9293], ["O", 0.4912, 0.0671, 0.7402], ["O", 0.4847, 0.1888, 0.6781], ["O", 0.3169, 0.1963, 0.9624], ["O", 0.0763, 0.8624, 0.8793], ["Ga", 0.983, 0.2981, 0.66], ["Ga", 0.6852, 0.1562, 0.7552], ["O", 0.9978, 0.3164, 0.8234], ["Ga", 0.1775, 0.7398, 0.8055], ["O", 0.8516, 0.3407, 0.6739]]}, "definitions": "The barrier for holes is the channel's valence edge less the insulator's, and that for electrons is the insulator's conduction edge less the channel's. By our own rule, the glass's valence edge passes over one filled level for every 20 anions, which in oxides usually puts it 0.2 to 0.7 eV under the highest, and with nitrogen can put it further. Its conduction edge passes over up to as many empty levels that are spread over fewer than ten atoms.", "run_times": ["r²SCAN and HSE06 on the channel's crystal (4 atoms): 11 s on 16 vCPUs (Intel Xeon).", "melt, quench and vibrations of the glass with PET-MAD, 6 runs (120 atoms): 1,755 to 3,401 s each on 4 vCPUs (AMD EPYC, Intel Xeon).", "r²SCAN relaxation of the glass in the DFT code, 6 runs (120 atoms): 153 to 1,069 s each on 16 vCPUs (AMD EPYC, Intel Xeon).", "levels of the glass in the DFT code, once with HSE06 and twice with dielectric-dependent PBE0, 6 runs (120 atoms): 466 to 1,657 s each on 16 vCPUs (AMD EPYC, Intel Xeon).", "melt and quench of the insulator on the channel with PET-MAD, 10 runs (302 atoms): 784 to 2,167 s each on 16 vCPUs (AMD EPYC, Intel Xeon).", "r²SCAN relaxation of the stack in the DFT code, 10 runs (392 atoms): 313 to 996 s each on 16 vCPUs (AMD EPYC, Intel Xeon)."]}